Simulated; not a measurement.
{"formula": "UZrSe4", "space_group": "C2/m", "property": "electric field gradients and quadrupole couplings", "method": {"name": "r²SCAN+rVV10", "program": "dft", "known_error": "In our tests on 74 crystals, none a known magnet or with a U, 83 quadrupole couplings lay typically 10% from the measured ones, but small ones can be far off, and in four salts with nearly degenerate d orbitals Fe's Mössbauer splittings were mostly 1.6 to 3 times too large."}, "notes": ["The gradients are for atoms at rest. Vzz is the tensor's principal value of largest size. A coupling is the size of eQVzz/h, for the isotope's tabulated quadrupole moment Q (Stone, IAEA, INDC(NDS)-0833, 2021). A site's number counts its element's sites in the structure's order.", "Spin–orbit coupling is left out, which can move the gradients at and beside U. In our tests it moved some heavy elements' by next to nothing, and Bi's in Bi₂Se₃ by over half.", "The gradients are those of the magnetic state, whose order, uneven filling of the orbitals or slight distortion can give a site a gradient or an asymmetry that the structure's symmetry forbids. Where it makes a site's atoms differ, the largest is given. An NQR line leaves out the hyperfine field of that order, which would split it.", "The remaining notes are on the crystal's structure and ground state.", "A partly filled 5f shell has several states in r²SCAN, and a calculation can end in one that is up to 0.1 eV per atom above the lowest, with another gap and another ranking of the magnetic orders.", "The ground state's moments on uranium are the spins alone, without the orbital moments that spin–orbit coupling brings. The real moments on uranium, and their order, may be quite different, or they may vanish.", "r²SCAN puts the filled 5f levels of uranium too high and the empty ones too low, which can close a gap, and then makes its magnetic order unreliable.", "r²SCAN+rVV10 can give a metal moments that are too large, or that the real one lacks, and can choose the wrong order."], "caution": "Some of these results are doubtful; see the notes after them.", "values": {"sites": {"U": {"Vzz_1e21_V_per_m2": null}, "Zr": {"Vzz_1e21_V_per_m2": -2.77, "asymmetry": 0.51, "Vzz_axis": "towards a neighbouring Se", "isotope": "91Zr", "quadrupole_coupling_size_MHz": 11.8, "highest_NQR_line_MHz": 3.38}, "Se1": {"Vzz_1e21_V_per_m2": -3.09, "asymmetry": 0.91}, "Se2": {"Vzz_1e21_V_per_m2": 3.1, "asymmetry": 0.98}}}, "structure": {"cell": {"a": 12.709, "b": 3.982, "c": 6.888, "beta": 101.04}, "sites": [["U", "2a", 0, 0, 0], ["Zr", "2d", 0, 0.5, 0.5], ["Se", "4i", 0.1218, 0, 0.3873], ["Se", "4i", 0.3759, 0, 0.1382]], "relaxed_in": "r²SCAN+rVV10", "starting_structure": "a calculated one from the Alexandria database"}, "ground_state": {"method": "r²SCAN+rVV10", "program": "dft", "energy_above_hull_meV_per_atom": 55, "magnetic_order": "ferromagnetic", "kind_of_order_is_decided_in_this_method": false}, "notes_on_the_results": {"notes": ["In 10²¹ V/m², Vzz comes out as +16.2 (asymmetry 0.18) at U. That isn't given as a value, since the f shell may be partly filled, and this calculation can't be relied on for which of its orbitals are filled.", "At Se1 and Se2, a coarser mesh of k-points may change the gradient by up to a quarter, or by 0.04 × 10²¹ V/m² where it is small.", "Where the asymmetry is near 1, Vzz's sign and axis say little.", "The remaining notes are on the crystal's structure and ground state.", "The magnetic order is undecided, since the lowest states are too close to rank with confidence."]}, "run_times": {"this_property": ["r²SCAN+rVV10 single point with electric field gradients, 2 runs (6 atoms, spin-polarised): 87 s (1,120 k-points) and 3.6 min (2,646 k-points) on 16 vCPUs (Intel Xeon)."]}}